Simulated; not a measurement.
{"formula": "As2O3", "space_group": "C2", "property": "relaxed structure and formation energy", "method": {"name": "r²SCAN+rVV10", "program": "dft", "known_error": "On layered crystals in our tests, it missed measured formation enthalpies by 0.08 eV per atom and volumes by 1.9% on average. Its competing phases and elements may have used any of our builds. Put on one zero, their energies agreed within 0.13 meV per atom in nine of ten, but about one magnetic run in fifty ended in another state."}, "notes": ["The hull is built from a list of measured and predicted phases of these elements, in the same method. Most of those were relaxed by a learned potential and then loosely by DFT, which in a few left the potential's cell as it was.", "A label such as O1 counts that element's sites, in the structure's order.", "The formation energy is relative to grey As and O₂ molecules.", "The gap in r²SCAN+rVV10 is typically 20 to 30% too narrow, by our tests."], "caution": "Some of these results are doubtful; see the notes after them.", "values": {"formation_energy_eV_per_atom": -1.285, "energy_above_hull_meV_per_atom": 15, "cohesive_energy_eV_per_atom": 4.22, "band_gap_eV": 3.69, "gap_is_direct": false, "least_direct_gap_eV": 4.14, "density_g_per_cm3": 3.98, "volume_Å3_per_atom": 16.5, "magnetic_order": "none", "dimensions_of_bonding": 2, "is_polar": true, "nearest_neighbours_Å": {"As–O": 1.77}, "neighbours": {"As": "3 O (1 at 1.77, 1 at 1.79 and 1 at 1.81 Å) [AsO₃ trigonal pyramid]", "O1": "2 As at 1.79 Å (120° apart)", "O2": "2 As at 1.77 and 1.81 Å (125° apart)"}, "lowest_mixture_of_other_formulas": [{"formula": "As4O7", "space_group": "P2_1/c", "share_of_atoms": 0.943, "formation_energy_eV_per_atom": -1.244, "structure_is_by_analogy": true}, {"formula": "As", "share_of_atoms": 0.057}], "energy_above_that_mixture_meV_per_atom": -112}, "measured": ["Measured on As2O3 (phase not stated): band gap 4.0 eV.", "Measured on As2O3 (monoclinic, P21/c): band gap 4.0 eV.", "Measured on As2O3 (phase not stated): cohesive energy 4.16 eV per atom (heats of formation).", "Measured on As2O3 (cubic, Fd-3m): density 3.865 g/cm³.", "Measured on As2O3 (amorphous): density 3738 kg/m³, or 3.738 g/cm³ (298 K).", "Measured on As2O3 (amorphous): density 3738 kg/m³ (298 K).", "Measured on As2O3 (claudetite (monoclinic), P21/c): formation enthalpy -654.8 kJ/mol, or -1.357 eV/atom.", "Measured on As4O6 (monoclinic, P21/c): formation enthalpy -312.8 kcal/mol (298 K).", "Measured on As2O3 (claudetite, P21/c): formation enthalpy -156.2 kcal/mol (single crystal, 298 K).", "Measured on As2O3 (P21/c): volume 16.25 Å³/atom (100 K, diffraction).", "Measured on As2O3 (P21/c): volume 16.56 Å³/atom (diffraction)."], "structure": {"cell": {"a": 8.395, "b": 4.464, "c": 5.219, "beta": 122.47}, "sites": [["As", "4c", 0.2198, 0, 0.1869], ["O", "2a", 0, 0.8006, 0], ["O", "4c", 0.1514, 0.2025, 0.8419]], "relaxed_in": "r²SCAN+rVV10", "before_relaxation": {"source": "a calculated one from the Alexandria database", "space_group": "P1", "cell": {"a": 4.635, "b": 4.944, "c": 5.557, "alpha": 65.39, "beta": 88.51, "gamma": 62.11}, "sites": [["As", "1a", 0, 0, 0], ["As", "1a", 0.4035, 0.1727, 0.3288], ["O", "1a", 0.0168, 0.5861, 0.1644], ["O", "1a", 0.2238, 0.9255, 0.3108], ["O", "1a", 0.5723, 0.2472, 0.0179]]}}, "notes_on_the_results": {"notes": ["DFT reaches this structure both by itself and after a learned potential has taken the relaxation's first steps. No distortion of lower symmetry was looked for, except any that an order of spins or orbitals brings, so the crystal may be unstable against one.", "The crystal's relaxation began in space group P1 with 5 atoms in the primitive cell, and ended within 0.03 Å of the higher symmetry of space group C2.", "Through its 3 O, As shares corners with 3 As (As–O–As 120 to 125°).", "The strongest bonds, judged by their lengths, form layers, and the shortest contact between those is O–O at 3.07 Å.", "The crystal lies 15 meV per atom above another structure of this formula, a measured one (COD 9009693) in space group P2_1/c. That structure has a formation energy of −1.299 eV per atom and 15.3 Å³ per atom, and is listed with 20 atoms in its primitive cell. On its own mesh of k-points, that structure's gap is 4.2 eV in r²SCAN+rVV10.", "No moments survive from a start with parallel spins.", "The band gap is indirect, from Γ to the zone-boundary point k = (1, 0, 0). The least direct gap lies at Γ. Here k is in the reciprocal axes of the conventional cell."]}, "run_times": {"relaxation_and_ground_state": ["The learned potential PET-MAD, first guess at the structure, which DFT may not use (5 atoms): 13 s on 4 vCPUs (AMD EPYC).", "r²SCAN+rVV10 single point, 2 runs (5 atoms, 100 k-points, spin-polarised): 11 to 15 s each on 4 vCPUs (AMD EPYC).", "r²SCAN+rVV10 relaxation, 4 runs (5 atoms): from 10 s (5×5×5 k-mesh, 2 steps) to 19 s (100 k-points, 10 steps) on 4 vCPUs (AMD EPYC), summing to 57 s.", "r²SCAN+rVV10 relaxation (5 atoms, 480 k-points, 2 steps): 8 s on 16 vCPUs (AMD EPYC).", "r²SCAN+rVV10 single point with band energies, 2 runs (5 atoms, 5×5×5 k-mesh): 7 s (bands at 21 k-points) and 13 s (bands at 213 k-points) on 4 vCPUs (AMD EPYC).", "Together these used 9.9 vCPU-minutes."]}}